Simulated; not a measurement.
{"material": "amorphous Si₆₈Ca₂₀B₁₂ oxynitride with 8% N", "nominal_atomic_percent": {"B": 4.49, "Ca": 7.48, "N": 5.01, "O": 57.58, "Si": 25.44}, "how_its_cells_were_made": "The learned potential PET-MAD-S 1.6 cooled 6 melts of about 101 atoms (starting temperature 4100 to 4500 K) at 110 to 120 K/ps, with its pressure corrected to DFT's, to 45% of their starting temperature, and then to 300 K in a few ps. VASP, in r²SCAN+rVV10 without spin, then relaxed each glass's atoms and volume at 0 K. Springs kept the hot anions from pairing. So fast a quench leaves more disorder than a real glass has, and the composition may really crystallise or unmix.", "cell": "Number 2 of 6. One cell's values scatter about the glass's.", "atoms_in_the_cell": {"B": 5, "Ca": 8, "N": 5, "O": 60, "Si": 26}, "structure": {"method": "A learned potential's quench, last relaxed in r²SCAN+rVV10 by our DFT code.", "cubic_cell_side_angstrom": 11.316, "positions_angstrom": {"B": [[10.67, 2.34, 5.17], [4.87, 4.66, 2.17], [1.44, 8.05, 7.35], [11.06, 7.23, 1.06], [10.07, 11.16, 5.58]], "Ca": [[6.95, 7.84, 8.94], [3.49, 3.34, 0.13], [7.42, 8.33, 5.75], [1.39, 4.95, 2.39], [2.63, 0.42, 6.04], [8.78, 6.22, 2.83], [7.98, 10.53, 3.28], [6.28, 2.36, 1.73]], "N": [[6.75, 7.12, 1.41], [3.09, 1.55, 9.77], [4.78, 5.82, 3.05], [3.2, 10.0, 4.37], [2.21, 4.37, 7.11]], "O": [[0.69, 11.29, 9.2], [10.82, 1.41, 1.14], [11.12, 3.92, 8.22], [9.33, 8.57, 3.84], [2.99, 7.87, 10.34], [10.44, 7.34, 5.84], [2.74, 5.73, 0.79], [5.65, 4.71, 0.95], [3.24, 7.32, 4.85], [8.79, 8.37, 7.6], [4.77, 9.17, 8.68], [4.44, 11.18, 6.95], [0.23, 8.11, 8.0], [7.86, 1.42, 3.08], [2.33, 7.05, 7.54], [8.23, 5.07, 0.62], [3.65, 10.43, 10.79], [10.98, 6.36, 2.07], [9.13, 10.79, 0.97], [8.77, 3.91, 7.1], [6.96, 7.05, 4.07], [10.08, 8.25, 1.03], [5.53, 0.24, 9.42], [7.33, 2.78, 5.25], [6.92, 10.32, 7.6], [9.81, 2.82, 4.27], [2.58, 4.83, 4.4], [0.62, 2.37, 10.24], [1.32, 1.85, 7.71], [6.63, 9.91, 1.7], [6.12, 9.97, 4.62], [4.31, 3.49, 2.37], [1.99, 5.54, 9.66], [7.85, 4.08, 3.03], [9.63, 0.85, 10.15], [1.6, 3.04, 1.33], [0.28, 3.2, 5.7], [9.79, 6.1, 8.21], [6.18, 3.9, 7.37], [4.85, 8.39, 2.94], [10.23, 9.64, 10.1], [4.9, 1.46, 0.34], [7.6, 1.56, 7.51], [9.57, 11.08, 7.93], [3.3, 2.42, 5.46], [5.43, 8.51, 10.98], [8.97, 3.99, 9.7], [4.29, 5.49, 8.32], [4.47, 5.06, 5.77], [6.33, 6.66, 7.02], [10.57, 3.91, 0.51], [0.66, 7.21, 0.03], [6.61, 6.05, 10.11], [10.75, 1.02, 5.56], [8.43, 2.34, 0.45], [8.65, 11.11, 5.68], [7.93, 8.82, 10.96], [10.79, 10.04, 5.42], [0.86, 8.33, 4.11], [1.81, 9.0, 6.42]], "Si": [[7.44, 3.03, 6.82], [5.47, 5.35, 7.21], [1.54, 1.39, 9.31], [4.73, 9.59, 3.99], [8.12, 0.05, 7.24], [2.67, 5.62, 8.19], [9.04, 3.84, 11.3], [9.39, 9.37, 0.12], [0.34, 2.66, 0.49], [3.09, 3.92, 5.72], [8.21, 2.79, 3.87], [5.89, 7.12, 2.9], [9.43, 1.0, 0.42], [2.12, 6.6, 10.93], [3.82, 5.9, 4.41], [6.75, 5.77, 0.32], [4.28, 0.62, 10.44], [4.11, 9.01, 10.21], [10.42, 11.03, 9.3], [5.33, 10.65, 8.09], [2.28, 8.69, 4.86], [10.66, 8.54, 4.72], [10.11, 7.51, 7.45], [9.63, 4.51, 8.33], [6.64, 8.71, 0.71], [0.88, 3.33, 7.21]]}}, "density": {"method": "The volume that VASP's r²SCAN+rVV10 gave after the learned potential's quench.", "known_error": "It was 4% from the measured density (root mean square) in 45 oxide glasses and dense films.", "g_per_cm3": 2.45}, "thermal_conductivity": {"method": "Calculated by the harmonic theory of Allen and Feldman, in r²SCAN+rVV10 without spin, by our plane-wave PAW DFT code. That relaxed the cell's atoms again at its volume, to 0.003 eV/Å, and found its force constants by perturbation theory, at 500 eV and Γ. They were interpolated to 4×4×4 wavevectors, with the long-ranged forces of the Born charges. A mode's diffusivity sums its couplings to the others by the heat flux, and we gave that sum's delta function a Gaussian's standard deviation of 1.4 meV, which is four spacings of the lower half of the modes. The modes have Bose–Einstein statistics, and the structure is frozen at every temperature. Anharmonicity, the long free paths of sound waves, any electrons' heat and a film's interfaces are left out.", "known_error": "It usually reads low, and it failed its check on films. For about 55 bulk oxide glasses at room temperature, it gave a median 0.8 of the measured value, and 0.65 to 1.1 for eight in ten. About a quarter of those were measured as diffusivities, which we multiplied by our own heat capacities. For 19 oxide and nitride films the median was 0.8 too, but that range was 0.5 to 1.6, and it predicted the changes between one laboratory's films no better than assuming none. In–Zn and In–Ga–Zn oxides read 0.45 to 0.75, and no oxide of Hf or Zr could be checked. Other temperatures are nearly unchecked, and the cold values can be much lower still, as Si₃N₄'s was at 100 K.", "at_300_k_w_per_m_k": 0.75, "along_x_y_and_z_at_300_k_w_per_m_k": [0.907, 0.751, 0.591], "by_temperature_w_per_m_k": {"100 K": 0.399, "150 K": 0.538, "200 K": 0.633, "250 K": 0.7, "300 K": 0.75, "400 K": 0.818, "500 K": 0.86, "600 K": 0.888}}, "dielectric_response": {"method": "Perturbation theory in r²SCAN+rVV10 by our DFT code, on a shifted 2×2×2 mesh, with the ions' part from the harmonic modes at Γ. One soft mode can dominate that part in a cell.", "known_error": "These weren't themselves checked against measurements. In 356 oxide cells both constants were a median 2% above those of a method in VASP, whose static constant erred by about 25% against measured oxides. That one was 1.6 to 1.8 times too high for five of nine films with much La or Zr, and only 0.4 to 0.6 of the four highest measured constants, those of Nb₂O₅, SrTa₂O₆, LaLuO₃ and a bismuth borate.", "electronic_dielectric_constant": 2.46, "static_dielectric_constant": 5.57, "mean_born_charges_e": {"B": 2.25, "Ca": 2.35, "N": -1.98, "O": -1.69, "Si": 3.13}}, "run_times": ["r²SCAN+rVV10 relaxation, perturbation theory with a field and Allen–Feldman sums in our DFT code (104 atoms): 491 s on 16 vCPUs (AMD EPYC)."]}